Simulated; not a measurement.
{"formula": "Li3AgU3Se8", "space_group": "R-3m", "property": "magnetic ground state among collinear orders", "method": {"name": "r²SCAN", "program": "dft", "known_error": "On compounds of Ce, Yb and the actinides in our tests, it told rightly whether a magnet has a net moment or is an antiferromagnet in 29 of 41, and gave moments to 30 of 43 that have no magnetic order. Its competing phases and elements may have used any of our builds. Put on one zero, their energies agreed within 0.13 meV per atom in nine of ten, but about one magnetic run in fifty ended in another state."}, "notes": ["The moments are spins alone, and a site's is that within a sphere whose radius is about 0.4 of its atom's shortest bond.", "A label such as Se1 counts that element's sites, in the structure's order.", "The values with spin–orbit coupling rest on a further run, with no atom moved and the spins started along c. All the others leave it out. A small change in an actinide's spin doesn't show that the coupling matters little.", "A partly filled 5f shell has several states in r²SCAN, and a calculation can end in one that is up to 0.1 eV per atom above the lowest, with another gap and another ranking of the magnetic orders.", "The moments on uranium are the spins alone, without the orbital moment, which opposes the spin and is usually as large or larger. The real moments on uranium, and their order, may be quite different, or they may vanish.", "r²SCAN puts the filled 5f levels of uranium too high and the empty ones too low, so the real gap may be much wider than r²SCAN's."], "caution": "Some of these results are doubtful; see the notes after them.", "structure": {"cell": {"a": 8.133, "c": 19.415}, "sites": [["Li", "9d", 0.5, 0, 0.5], ["Ag", "3a", 0, 0, 0], ["U", "9e", 0.5, 0, 0], ["Se", "6c", 0, 0, 0.2458], ["Se", "18h", 0.162, 0.838, 0.5843]], "relaxed_in": "r²SCAN", "starting_structure": "a calculated one from the Alexandria database"}, "values": {"magnetic_order": "antiferromagnetic", "kind_of_order_is_decided_in_this_method": true, "net_moment_μB_per_formula_unit": 0.0, "site_moments_μB": {"Ag": [0.04, -0.04], "U": [2.03, -2.03], "Se1": [0.04, -0.04], "Se2": [0.09, -0.09]}, "with_spin_orbit": {"sizes_of_spin_moments_μB": {"U": 1.89}}, "without_it_on_the_same_k_points": {"sizes_of_spin_moments_μB": {"U": 2.03}}, "list_of_orders": [{"order": "the ground state's order (spins opposed in none of the U–U pairs at 4.07 Å and all at 6.88 Å)", "energy_meV_per_magnetic_atom": -1.0}, {"order": "parallel spins", "energy_meV_per_magnetic_atom": 0}, {"order": "spins opposed in 1/3 of the U–U pairs at 4.07 Å and 1/6 at 6.88 Å", "energy_meV_per_magnetic_atom": 15.3}, {"order": "spins opposed in 1/3 of the U–U pairs at 4.07 Å and 1/3 at 6.88 Å", "energy_meV_per_magnetic_atom": 15.5}]}, "ground_state": {"method": "r²SCAN", "program": "dft", "energy_above_hull_meV_per_atom": 44}, "notes_on_the_results": {"notes": ["By their coarse meshes of k-points, the list's energies can be several meV off.", "Spins are parallel out to 4.07 Å, and opposed in all of the U–U pairs at 6.88 Å and in none at 7.04 Å. The spins form alternating (001) layers, 6.5 Å apart.", "This is the lowest state found from nine collinear starts. The list's distances and energies, per U, are from rougher runs with fewer k-points, on the structure relaxed from parallel spins. With the full k-points, and relaxed only where that promised a gain, this state lies 1.0 meV per U below parallel spins. Relaxing this order promised next to no gain, so its structure is the one to which the parallel start relaxed. The list leaves out further states, from +29 up.", "The ground state's band edges weren't searched for again with spin–orbit coupling, so its gap with that may be too wide."]}}